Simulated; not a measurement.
{"formula": "Ag2ZnSnS4", "space_group": "I-42m", "property": "core-level shift in X-ray photoemission", "of": {"line": "Zn 2p", "reference": "zinc, in space group 194"}, "method": {"name": "r²SCAN without spin–orbit coupling, with a core electron taken out of one atom in a supercell of 64 atoms, and the valence electrons relaxed (ΔSCF). Our own script subtracts the reference crystal's result", "program": "VASP 6.6.1, with our DFT code and pydefect 0.10.1 for a charged supercell's images", "known_error": "In our tests on 31 lines of mostly covalent crystals with a gap and no oxygen or halogen, it missed the measured shifts by 0.3 eV on average, usually too high, and by about 0.9 in diamond, AlN and ZnS, while in ionic oxides most shifts were about 1 eV too high."}, "notes": ["The hole leaves the supercell charged. The screening part includes a correction of +0.26 eV for its periodic images, with the electrons' permittivity of 6.8 to 7.1 that our DFT code gives in r²SCAN.", "Counted from the valence band's top, as the known error's measurements of such crystals are too, a shift tells as much of that top as of the atom's charge. Counted from the Fermi level, as most spectra are, the line would lie higher by up to that top's real distance from the conduction band. The top is r²SCAN's, whose error differs between kinds of state, so a small shift between two crystals with unlike tops may be the functional's.", "A positive shift is a higher binding energy than the reference's. The initial-state part is from the level's depth in the ground state, and the screening part is positive where the hole is screened less well than in the reference. Satellites, vibrations and surfaces are left out.", "The level's depth is from the crystal's own cell, and the screening part from two runs of the supercell with the same settings, with the hole and without. There the hole's atom is a species of its own, and the others may have softer PAW files.", "The reference was calculated at its measured structure.", "The remaining notes are on the crystal's structure and ground state.", "A real form can lie above another if it is made at high pressure or temperature. DFT can also misrank two forms, as r²SCAN puts rutile above anatase, and hcp Co above bcc.", "r²SCAN puts Cu's and Ag's filled d levels too high, so such a compound's gap is typically 0.6 to 1.1 eV too narrow, and can close."], "caution": "The crystal's structure or ground state is in some doubt; see the notes after the results.", "structure": {"cell": {"a": 5.48, "c": 12.211}, "sites": [["Ag", "4d", 0, 0.5, 0.25], ["Zn", "2a", 0, 0, 0], ["Sn", "2b", 0, 0, 0.5], ["S", "8i", 0.2443, 0.2443, 0.1145]], "relaxed_in": "r²SCAN", "starting_structure": "a calculated one from the Materials Project"}, "values": {"binding_energy_from_the_valence_band_top_eV": 1021.53, "binding_energy_shift_eV": -0.27, "initial_state_part_eV": -1.38, "screening_part_eV": 1.11, "counted_from": "the valence band's top", "reference_counted_from": "the Fermi level"}, "ground_state": {"method": "r²SCAN", "program": "our DFT code", "energy_above_hull_meV_per_atom": 20, "magnetic_order": "none"}, "notes_on_the_results": {"notes": ["The remaining notes are on the crystal's structure and ground state.", "The crystal lies 20 meV per atom above another structure of this formula, one from Alexandria in space group I-4."]}, "run_times": {"this_property": ["Our DFT code, r²SCAN DFPT permittivity and Born charges with their ground state (8 atoms, 200 k-points, 960-point non-uniform k-mesh for the field's response in a reduced basis): 9.3 min on 16 vCPUs (AMD EPYC).", "pydefect, image-charge correction: 2 s on 4 vCPUs (Intel Xeon).", "Its runs, timed or not, include those on its reference."]}}